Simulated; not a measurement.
{"material": "amorphous Ge₃₆Se₆₄", "family": "infrared chalcogenide glasses", "design": {"base": "Se", "second": "Ge", "second_percent": 36, "third": null, "third_percent": 0, "fourth": null, "fourth_percent": 0}, "nominal_atomic_percent": {"Ge": 36.0, "Se": 64.0}, "method": "One cell of this glass, which learned potentials quenched from the melt and DFT then relaxed. One cell's values scatter about the glass's. The melts were cooled under a load, which was chosen to bring six trial glasses near their measured densities. So fast a quench leaves more disorder than a real glass has, and the composition may really crystallise or unmix. VASP then calculated the cells in r²SCAN+rVV10 at one k-point, without spin. A cell counts as relaxed if no force is over 0.15 eV/Å. A learned potential proposes how the ions follow a strain or a field, and directions in which it slides are pinned. That can leave one cell's modulus a fifth too high. The moduli are Voigt's averages, an upper bound. Neighbours are counted within 0.4 Å of the sum of their covalent radii but not across four-membered rings, and their means are over the atoms. The mean bond length averages each kind of bond's median. The formation energy is from the elements' crystals and molecules, whose runs had their own cutoff and k-meshes, with no correction. The electrons' responses are plain r²SCAN's. The spectrum is of independent electrons on a finer mesh, with the empty bands raised by HSE06's shift. Tauc's line is fitted where α is 100,000 to 400,000 per cm. The index is at 1550 nm, from that spectrum alone. The index leaves out the defects' absorption, below the Tauc gap or under 0.25 eV in r²SCAN. A nearly gapless cell's index can be a fifth from the others'.", "check_against_measurements": {"summary": "Against measurements on chalcogenide films and glasses, this method's mean error, and its root-mean-square error in a change, were: density 3% low and 4% (32 cases, and 1 with no value); Young's modulus 14% low and 20% (32 cases); index 7% high and 11% (18 cases); dielectric constant κ 4% high and 24% (8 cases, and 2 with no value); Tauc gap 22% low and 29% (27 cases). Over amorphous materials of all sorts, they were 1% high and 2% for 50 bond lengths, and 1% high and 13% for 53 coordination numbers. Between like materials the Tauc gap did no better than predicting no change. There were too few cases to judge dielectric constant κ. No formation energy or thermal conductivity was compared.", "properties": {"density": {"bar": "met", "least_change_taken_as_resolved": "10%"}, "Young's modulus": {"bar": "missed, with an error in a change of 20%, against a bar of 13% and 44% for predicting no change", "least_change_taken_as_resolved": "22%"}, "refractive index": {"bar": "missed, with an error in a change of 11%, against a bar of 3.5% and 22% for predicting no change", "least_change_taken_as_resolved": "13%"}, "mean bond length": {"bar": "missed, with an error in a change of 2.7% among films, against a bar of 2% and 22% for predicting no change", "least_change_taken_as_resolved": "4%"}, "mean coordination number": {"bar": "missed, with an error in a change of 13% (15% among films), against a bar of 10% and 69% for predicting no change", "least_change_taken_as_resolved": "17%"}}, "failed": {"Tauc gap, between like materials": "an error in a change of 29%, against a bar of 9% and 24% for predicting no change"}}, "atoms_in_the_cell": {"Ge": 36, "Se": 64}, "density_g_per_cm3": 4.235, "youngs_modulus_gpa": 19.67, "mean_coordination": 2.68, "mean_bond_length_angstrom": 2.385, "formation_energy_ev_per_atom": -0.197, "static_dielectric_constant": 9.156, "refractive_index": 2.566, "tauc_gap_ev": 1.364, "bulk_modulus_gpa": 16.043, "shear_modulus_gpa": 7.591, "electronic_dielectric_constant": 6.397, "hse06_gap_between_levels_at_gamma_ev": 1.487, "failures": [], "structure_from_the_learned_potential": {"cubic_cell_side_angstrom": 14.355, "positions_angstrom": {"Ge": [[9.574, 3.966, 5.836], [6.916, 14.288, 6.615], [7.346, 8.918, 12.559], [13.006, 4.354, 13.594], [6.653, 3.608, 14.287], [2.926, 6.21, 8.778], [6.107, 6.957, 9.831], [9.952, 0.951, 8.216], [10.055, 8.201, 10.482], [6.76, 9.092, 3.942], [1.05, 5.531, 11.662], [5.171, 7.034, 5.717], [2.366, 4.664, 5.642], [2.139, 13.723, 4.373], [12.968, 4.936, 4.612], [5.042, 0.251, 14.345], [10.007, 13.137, 5.438], [7.848, 12.632, 13.754], [10.457, 10.71, 12.37], [1.031, 14.126, 8.078], [3.797, 5.973, 13.932], [12.736, 8.092, 3.1], [10.441, 14.137, 11.749], [13.189, 0.792, 0.624], [11.71, 6.16, 7.743], [5.372, 9.418, 9.266], [1.356, 6.97, 1.039], [4.686, 12.13, 11.789], [10.325, 10.266, 4.385], [5.899, 3.499, 5.76], [14.004, 10.925, 2.374], [1.396, 13.348, 0.555], [9.566, 3.049, 13.478], [2.349, 11.588, 9.327], [13.888, 3.168, 7.623], [4.78, 12.213, 4.454]], "Se": [[6.079, 11.074, 2.829], [9.792, 6.251, 6.331], [4.818, 0.16, 11.992], [14.332, 3.428, 11.862], [7.75, 3.682, 4.286], [5.843, 12.185, 6.544], [8.628, 3.525, 1.244], [6.118, 5.941, 14.33], [6.013, 5.37, 7.192], [10.925, 12.361, 3.387], [2.738, 7.047, 6.087], [5.582, 7.07, 3.392], [9.356, 11.066, 6.386], [0.895, 0.692, 5.898], [12.272, 4.398, 9.169], [6.053, 11.028, 13.526], [4.101, 3.811, 4.24], [2.208, 3.869, 7.874], [3.142, 9.58, 8.35], [0.803, 0.704, 13.44], [5.432, 1.689, 7.221], [11.358, 8.54, 12.472], [8.91, 3.05, 7.89], [3.371, 4.998, 11.808], [0.323, 11.306, 0.087], [0.473, 14.034, 2.693], [8.16, 13.557, 11.615], [9.616, 11.292, 0.169], [13.673, 6.35, 6.359], [7.564, 2.906, 12.204], [11.549, 8.374, 8.648], [7.183, 14.228, 0.976], [14.066, 6.635, 13.557], [3.676, 12.821, 0.788], [10.859, 4.884, 12.715], [3.279, 13.668, 8.664], [8.746, 10.256, 10.681], [2.55, 11.422, 4.757], [2.47, 11.342, 11.713], [6.329, 9.027, 6.293], [4.343, 0.127, 3.913], [11.626, 3.019, 5.061], [8.303, 0.29, 4.745], [13.027, 3.201, 1.248], [10.824, 1.598, 10.336], [5.107, 8.479, 11.617], [11.947, 12.332, 11.506], [0.808, 8.116, 3.044], [11.844, 5.965, 2.782], [2.958, 8.193, 14.164], [14.174, 1.329, 9.329], [0.763, 6.945, 9.847], [0.732, 4.025, 3.998], [2.432, 4.882, 1.203], [11.583, 14.328, 6.798], [4.677, 2.499, 0.703], [12.262, 9.142, 5.158], [10.689, 0.923, 13.842], [8.975, 8.715, 3.172], [8.245, 13.713, 8.511], [0.157, 11.926, 8.5], [12.174, 9.479, 1.34], [5.848, 11.735, 9.778], [8.476, 6.484, 10.621]]}}, "structure_relaxed_by_dft": {"cubic_cell_side_angstrom": 14.433, "positions_angstrom": {"Ge": [[9.753, 4.006, 5.952], [6.957, 0.027, 6.607], [7.444, 8.196, 12.213], [13.145, 4.416, 13.718], [6.694, 3.572, 14.339], [2.96, 6.237, 8.745], [5.132, 6.033, 10.262], [9.978, 0.93, 8.319], [10.134, 8.123, 10.532], [6.964, 9.262, 4.036], [1.137, 5.966, 11.941], [5.423, 7.167, 5.802], [2.549, 4.755, 5.645], [2.2, 13.895, 4.314], [13.149, 5.036, 4.761], [4.979, 0.231, 14.357], [10.053, 13.243, 5.472], [7.639, 12.515, 13.747], [10.288, 10.661, 12.439], [1.035, 14.309, 8.086], [3.817, 5.931, 13.945], [12.909, 8.156, 3.181], [10.38, 14.124, 11.902], [13.268, 0.854, 0.611], [11.896, 6.188, 7.856], [5.377, 9.478, 9.112], [1.205, 6.942, 0.961], [4.608, 12.166, 11.803], [10.484, 10.351, 4.418], [6.067, 3.649, 5.796], [14.139, 11.017, 2.405], [1.342, 13.502, 0.527], [9.648, 2.994, 13.549], [2.3, 11.724, 9.311], [13.994, 3.257, 7.724], [4.896, 12.405, 4.401]], "Se": [[6.395, 11.282, 2.92], [9.972, 6.292, 6.454], [4.712, 0.135, 12.024], [0.111, 3.663, 12.017], [7.949, 3.786, 4.357], [5.73, 12.446, 6.589], [8.68, 3.511, 1.217], [6.138, 5.917, 0.016], [6.259, 5.494, 7.269], [11.052, 12.476, 3.45], [2.972, 7.135, 6.219], [5.717, 7.264, 3.464], [9.41, 11.149, 6.391], [0.984, 0.79, 5.885], [12.384, 4.389, 9.262], [5.863, 10.96, 13.454], [4.306, 3.998, 4.219], [2.473, 3.915, 7.857], [3.117, 9.819, 8.217], [0.783, 0.835, 13.514], [5.503, 1.821, 7.194], [11.295, 8.547, 12.6], [9.041, 3.086, 7.996], [3.531, 4.834, 11.816], [0.211, 11.466, 0.097], [0.451, 14.202, 2.695], [8.116, 13.528, 11.666], [9.408, 11.208, 0.147], [13.882, 6.433, 6.522], [7.63, 2.847, 12.278], [11.759, 8.35, 8.837], [7.103, 14.195, 0.884], [13.546, 6.755, 14.276], [3.597, 12.912, 0.768], [10.974, 4.733, 12.703], [3.248, 13.85, 8.79], [8.725, 10.114, 10.664], [2.661, 11.578, 4.615], [2.381, 11.392, 11.691], [6.598, 9.139, 6.408], [4.418, 0.223, 3.819], [11.847, 3.067, 5.266], [8.372, 0.334, 4.744], [12.978, 3.183, 1.279], [10.838, 1.492, 10.468], [5.018, 8.274, 11.377], [11.842, 12.287, 11.658], [0.888, 8.122, 3.04], [11.927, 6.027, 3.007], [2.868, 8.106, 14.103], [14.206, 1.414, 9.337], [0.95, 6.975, 9.69], [0.841, 4.182, 4.04], [2.367, 4.856, 1.07], [11.61, 14.407, 6.88], [4.686, 2.5, 0.642], [12.42, 9.242, 5.233], [10.728, 0.844, 13.989], [9.141, 8.811, 3.188], [8.225, 13.806, 8.513], [0.119, 12.127, 8.463], [12.222, 9.624, 1.503], [5.796, 11.801, 9.819], [8.454, 6.512, 10.526]]}}, "run_times": ["melt and quench on a learned NEP in LAMMPS, and an anneal on PET-MAD-S 1.6, 6 runs (100 atoms): 1,339 to 1,362 s each on 4 vCPUs (AMD EPYC).", "r²SCAN+rVV10 relaxation in VASP, 6 runs (100 atoms): 632 to 1,674 s each on 16 vCPUs (AMD EPYC, Intel Xeon).", "r²SCAN response to a field in VASP, 4 runs (100 atoms): 1,299 to 1,549 s each on 16 vCPUs (AMD EPYC).", "r²SCAN+rVV10 force constants in VASP, 4 runs (100 atoms): 442 to 627 s each on 16 vCPUs (AMD EPYC, Intel Xeon).", "r²SCAN+rVV10 elastic constants in VASP, 6 runs (100 atoms): 721 to 1,380 s each on 16 vCPUs (AMD EPYC, Intel Xeon).", "HSE06 levels in VASP, 4 runs (100 atoms): 138 to 206 s each on 16 vCPUs (AMD EPYC).", "r²SCAN optical spectrum in VASP, 4 runs (100 atoms): 346 to 585 s each on 16 vCPUs (AMD EPYC, Intel Xeon)."]}